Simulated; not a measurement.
{"formula": "ScInAl2", "space_group": "P4/mmm", "property": "optical response and colour of a metal", "method": {"name": "r²SCAN", "program": "dft", "known_error": "In our tests on 21 metals, its reflectance near 633 nm missed the measured one by 4 percentage points in the median, but by 19 to 28 in copper, TiN and AuAl₂, and in an earlier test by 38 in VN."}, "notes": ["The spectrum is that of independent particles, without local fields or spin–orbit coupling. The free electrons' damping isn't calculated, but taken as 0.1 eV. The transitions between bands are smeared by 0.1 eV, and their lifetimes, which would smooth peaks and dips, are left out.", "A reflectance is a flat surface's at normal incidence, and the colour is that of its mirror reflection in daylight. They and ε are means over polarisations. The film is free-standing and has that mean ε, and the sunlight is AM1.5G. The sphere is far smaller than the wavelength, and a value for a range is a mean over photon energy.", "The lowest plasmon is taken as the first energy at which ε₁ rises through zero with an ε₂ under 2, or under 5 if that zero is sharp. The strongest peak of energy loss can lie far higher. Over 8 eV ε₁ often grazes zero, so the plasmon can be many eV wide, and another zero could have counted. Its energy hasn't been tested against measurement."], "values": {"unscreened_plasma_energy_of_free_electrons_eV": 5.78, "least_unscreened_plasma_energy_over_polarisations_eV": 5.61, "polarisation_of_plasmon_and_onset": "none, as they are those of the mean ε", "lowest_plasmon_eV": 14.04, "interband_onset_eV": null, "reflectance_percent": {"450 nm": 64, "550 nm": 66, "633 nm": 63, "650 nm": 62}, "permittivity_at_633_nm": {"ε1": 5.3, "ε2": 41}, "interband_ε2": {"0.5 eV": 5.4, "0.75 eV": 9.9, "1 eV": 15, "1.25 eV": 17, "1.5 eV": 28, "2 eV": 41, "3 eV": 16, "5 eV": 9.9}, "colour_CIELAB": {"L*": 85, "a*": -3, "b*": 1, "C*": 3}, "sunlight_absorbed_by_an_opaque_piece_percent": 39, "daylight_through_a_10_nm_film_percent": 11, "width_of_hyperbolic_range_eV": 0.0, "absorption_of_a_small_sphere_in_water_um2_per_um3": {"400 to 700 nm": 10, "700 to 1350 nm": 4.4}, "mean_interband_ε2_from_800_to_2500_nm": 15}, "structure": {"cell": {"a": 4.233, "c": 4.194}, "sites": [["Sc", "1a", 0, 0, 0], ["In", "1c", 0.5, 0.5, 0], ["Al", "2e", 0, 0.5, 0.5]], "relaxed_in": "r²SCAN", "starting_structure": "a calculated one from the Alexandria database"}, "ground_state": {"method": "r²SCAN", "program": "dft", "energy_above_hull_meV_per_atom": 55, "magnetic_order": "none"}, "notes_on_the_results": {"notes": ["The free electrons' plasma energy is 5.78 eV (5.6 across c and 6.1 along c). The mean ε₁ first rises through zero at 1.02 eV, but with an ε₂ of 18 that is too damped to count as a plasmon. The lowest zero that is sharp, or has little loss, is the plasmon at 14.04 eV.", "Up to 8 eV, the mean ε₂ of the transitions between bands has local peaks of 41 at 2.0 eV and 15 at 4.3 eV. It is already over 1 at 0.3 eV, the lowest energy that is looked at, so no onset is given. A clear window, in which it stays under 1 just above the plasmon, is looked for only where the plasmon lies under 5 eV.", "At 633 nm, depending on the polarisation, it reflects 64% across c and 59% along c, a contrast of 5 points.", "Between 0.5 and 5 eV, a small sphere of it in water absorbs with its most prominent peak at 1.03 eV, where its cross-section for each volume is 5.8 μm² per μm³ and ε is −3.3 + 16i for the polarisation that absorbs most. By 5 eV that cross-section has risen further, to 45. The sphere's plasmon needs ε₁ near −3.5 and a small ε₂.", "From 2.03 eV to 2.18 eV, ε₁ is negative for one polarisation and positive for another, and that is the widest of several such stretches. But to count as hyperbolic it has to be larger in size than ε₂ in both, and no such range is 0.05 eV wide. Within that stretch it comes nearest at 2.09 eV, where ε is −4.3 + 43i across c and 3.0 + 34i along c."]}, "run_times": {"this_property": ["r²SCAN single point with independent-particle optics (4 atoms, 768 k-points, 384-point k-mesh for the optics, 44 bands, k·p interpolation between the k-points): 20 s on 4 vCPUs (Intel Xeon)."]}}